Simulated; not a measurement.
{"material": "amorphous Hf₇₀Si₁₉Al₁₁ oxide", "family": "amorphous high-κ oxides", "design": {"base": "Hf", "second": "Si", "second_percent": 19, "third": "Al", "third_percent": 11, "fourth": null, "fourth_percent": 0, "nitrogen": 0}, "nominal_atomic_percent": {"Al": 3.74, "Hf": 23.77, "O": 66.04, "Si": 6.45}, "method": "One cell of this glass, which learned potentials quenched from the melt and DFT then relaxed. One cell's values scatter about the glass's. Springs kept the hot anions from pairing. So fast a quench leaves more disorder than a real glass has, and the composition may really crystallise or unmix. VASP then calculated the cells in r²SCAN+rVV10 at one k-point, without spin. A cell counts as relaxed if no force is over 0.15 eV/Å. A learned potential proposes how the ions follow a strain or a field, and directions in which it slides are pinned. That can leave one cell's modulus a fifth too high. The moduli are Voigt's averages, an upper bound. Neighbours are counted within 1.32 times the cation's usual distance to its three nearest anions, and their means are over the cations. The mean bond length averages each kind of bond's median. The formation energy is from the elements' crystals and molecules, whose runs had their own cutoff and k-meshes, with no correction. The electrons' responses are plain r²SCAN's. The spectrum is of independent electrons on a finer mesh, with the empty bands raised by HSE06's shift. Tauc's line is fitted where α is 30,000 to 200,000 per cm, and no gap is given where it ends well below the cells' lowest transitions. The index is at 633 nm, from ε∞ in a finite field, with that spectrum's dispersion.", "check_against_measurements": {"summary": "Against measurements on dense films and bulk glasses of oxides and oxynitrides, this method's mean error, and its root-mean-square error in a change, were: density 1% low and 5% (45 cases); Young's modulus 18% low and 21% (29 cases); index 1% high and 3% (34 cases); dielectric constant κ 3% low and 37% (76 cases); Tauc gap 13% low and 23% (31 cases, and 1 with no value). Over amorphous materials of all sorts, they were 1% high and 2% for 50 bond lengths, and 1% high and 13% for 53 coordination numbers. No formation energy or thermal conductivity was compared.", "properties": {"density": {"bar": "met", "least_change_taken_as_resolved": "12%"}, "Young's modulus": {"bar": "missed, with an error in a change of 21% (23% among films), against a bar of 11% and 64% for predicting no change", "least_change_taken_as_resolved": "26%"}, "refractive index": {"bar": "missed, with an error in a change of 4.1% among films, against a bar of 3.5% and 19% for predicting no change", "least_change_taken_as_resolved": "7%"}, "dielectric constant κ": {"bar": "missed, with an error in a change of 37% (45% among films), against a bar of 15% and 90% for predicting no change", "least_change_taken_as_resolved": "57%"}, "Tauc gap": {"bar": "missed, with an error in a change of 23%, against a bar of 9% and 39% for predicting no change", "least_change_taken_as_resolved": "26%"}, "mean bond length": {"bar": "missed, with an error in a change of 2.7% among films, against a bar of 2% and 22% for predicting no change", "least_change_taken_as_resolved": "4%"}, "mean coordination number": {"bar": "missed, with an error in a change of 13% (15% among films), against a bar of 10% and 69% for predicting no change", "least_change_taken_as_resolved": "17%"}}}, "atoms_in_the_cell": {"Al": 4, "Hf": 24, "O": 68, "Si": 7}, "density_g_per_cm3": 7.381, "youngs_modulus_gpa": 145.348, "mean_coordination": 5.657, "mean_bond_length_angstrom": 2.0, "formation_energy_ev_per_atom": -3.512, "static_dielectric_constant": 13.008, "refractive_index": 1.931, "tauc_gap_ev": 5.859, "bulk_modulus_gpa": 118.398, "shear_modulus_gpa": 56.102, "electronic_dielectric_constant": 3.636, "hse06_gap_between_levels_at_gamma_ev": 5.695, "failures": [], "structure_from_the_learned_potential": {"cubic_cell_side_angstrom": 10.868, "positions_angstrom": {"Al": [[6.993, 5.765, 6.339], [0.501, 10.3, 1.669], [8.632, 0.504, 0.632], [4.711, 3.145, 8.884]], "Hf": [[0.044, 8.564, 7.716], [8.848, 4.994, 3.364], [8.388, 6.259, 9.143], [4.828, 0.257, 6.837], [5.705, 10.627, 2.104], [3.206, 0.999, 3.466], [2.353, 5.319, 7.7], [6.113, 0.062, 9.936], [1.365, 0.654, 6.376], [10.039, 3.58, 0.58], [1.134, 3.913, 4.361], [9.892, 3.466, 8.066], [4.282, 3.867, 5.416], [7.265, 2.345, 5.822], [10.015, 0.516, 8.946], [8.966, 9.06, 3.509], [2.653, 4.461, 0.815], [0.544, 6.611, 2.275], [4.669, 8.127, 4.309], [5.133, 7.844, 7.608], [10.058, 5.818, 6.171], [2.696, 7.381, 10.016], [9.737, 1.724, 3.575], [7.263, 7.854, 1.245]], "O": [[2.08, 0.914, 10.37], [8.625, 9.518, 1.084], [0.228, 8.569, 1.059], [5.436, 1.532, 8.643], [1.013, 3.68, 0.187], [8.452, 2.265, 7.355], [9.87, 2.302, 9.805], [8.537, 4.966, 7.403], [2.929, 2.418, 1.708], [3.766, 3.79, 7.514], [5.633, 7.094, 2.612], [4.803, 5.205, 0.981], [4.245, 9.74, 3.244], [1.037, 7.496, 8.992], [8.112, 0.283, 9.714], [0.971, 10.37, 8.42], [7.119, 4.966, 2.348], [1.81, 4.974, 2.666], [3.294, 7.101, 7.7], [9.238, 1.91, 1.553], [8.54, 0.688, 4.883], [8.487, 8.99, 5.421], [0.408, 5.018, 7.856], [10.12, 10.645, 2.92], [2.744, 7.76, 4.516], [1.95, 0.014, 2.293], [2.458, 4.934, 5.669], [3.07, 0.499, 7.912], [6.769, 6.697, 7.931], [4.802, 9.225, 6.029], [10.485, 3.486, 2.95], [6.924, 0.166, 6.581], [9.593, 10.464, 7.128], [5.22, 1.989, 5.825], [9.84, 9.255, 9.339], [6.295, 4.175, 6.045], [5.469, 9.697, 8.444], [9.974, 5.444, 1.545], [0.326, 1.847, 7.652], [3.723, 2.945, 10.338], [0.614, 1.624, 4.716], [5.104, 1.321, 3.109], [3.133, 0.436, 5.443], [8.968, 7.483, 10.74], [5.727, 4.469, 9.394], [0.303, 8.264, 3.685], [8.72, 7.292, 2.704], [9.429, 7.258, 7.663], [1.012, 9.568, 5.896], [9.257, 4.634, 9.845], [6.924, 6.288, 10.771], [2.795, 5.292, 9.725], [2.895, 2.831, 4.365], [8.249, 3.124, 4.193], [0.724, 7.221, 6.174], [5.576, 6.833, 5.75], [6.937, 0.833, 0.932], [10.501, 3.889, 5.808], [2.121, 6.647, 0.93], [7.02, 9.373, 3.04], [8.284, 5.952, 5.083], [2.993, 9.364, 9.836], [10.42, 10.811, 0.196], [10.734, 5.768, 4.126], [4.476, 0.519, 0.402], [4.754, 7.054, 9.786], [6.061, 9.232, 0.432], [4.76, 4.804, 3.67]], "Si": [[5.467, 5.705, 10.357], [9.811, 8.904, 0.049], [1.284, 8.215, 4.985], [3.297, 1.633, 0.336], [5.593, 5.444, 2.484], [2.372, 10.684, 9.222], [8.348, 10.455, 6.094]]}}, "structure_relaxed_by_dft": {"cubic_cell_side_angstrom": 10.849, "positions_angstrom": {"Al": [[6.985, 5.751, 6.341], [0.514, 10.288, 1.66], [8.609, 0.51, 0.618], [4.69, 3.148, 8.864]], "Hf": [[0.05, 8.548, 7.697], [8.826, 4.982, 3.363], [8.378, 6.253, 9.13], [4.812, 0.257, 6.818], [5.695, 10.596, 2.093], [3.216, 1.0, 3.467], [2.328, 5.347, 7.684], [6.086, 0.071, 9.915], [1.363, 0.652, 6.376], [10.014, 3.567, 0.592], [1.144, 3.904, 4.354], [9.873, 3.464, 8.07], [4.277, 3.873, 5.425], [7.25, 2.333, 5.819], [9.974, 0.52, 8.911], [8.966, 9.043, 3.49], [2.641, 4.462, 0.814], [0.53, 6.602, 2.278], [4.676, 8.109, 4.285], [5.126, 7.839, 7.582], [10.041, 5.805, 6.16], [2.695, 7.381, 10.019], [9.725, 1.723, 3.574], [7.259, 7.839, 1.24]], "O": [[2.059, 0.931, 10.36], [8.614, 9.507, 1.102], [0.235, 8.556, 1.062], [5.417, 1.541, 8.622], [1.006, 3.664, 0.184], [8.457, 2.234, 7.346], [9.826, 2.286, 9.812], [8.513, 4.954, 7.397], [2.931, 2.433, 1.727], [3.747, 3.809, 7.506], [5.64, 7.075, 2.592], [4.792, 5.192, 0.969], [4.226, 9.717, 3.217], [1.05, 7.473, 8.971], [8.083, 0.26, 9.688], [0.962, 10.356, 8.405], [7.109, 4.932, 2.33], [1.8, 4.965, 2.67], [3.287, 7.116, 7.686], [9.224, 1.887, 1.56], [8.521, 0.681, 4.867], [8.466, 8.958, 5.401], [0.389, 5.01, 7.842], [10.129, 10.627, 2.922], [2.746, 7.738, 4.49], [1.968, 0.025, 2.265], [2.443, 4.935, 5.661], [3.06, 0.513, 7.904], [6.768, 6.707, 7.912], [4.816, 9.206, 5.993], [10.463, 3.483, 2.942], [6.912, 0.156, 6.571], [9.604, 10.441, 7.083], [5.205, 1.986, 5.815], [9.819, 9.241, 9.306], [6.29, 4.158, 6.054], [5.441, 9.686, 8.422], [9.958, 5.432, 1.54], [0.331, 1.853, 7.658], [3.708, 2.949, 10.322], [0.624, 1.618, 4.707], [5.114, 1.318, 3.115], [3.131, 0.424, 5.442], [8.952, 7.485, 10.715], [5.728, 4.457, 9.367], [0.291, 8.248, 3.693], [8.719, 7.269, 2.692], [9.423, 7.241, 7.647], [1.035, 9.544, 5.893], [9.258, 4.635, 9.836], [6.917, 6.277, 10.748], [2.785, 5.296, 9.7], [2.901, 2.821, 4.388], [8.232, 3.112, 4.19], [0.746, 7.191, 6.171], [5.55, 6.793, 5.736], [6.918, 0.841, 0.92], [10.476, 3.873, 5.796], [2.118, 6.63, 0.94], [7.004, 9.342, 3.036], [8.261, 5.94, 5.079], [2.981, 9.362, 9.83], [10.397, 10.776, 0.186], [10.705, 5.762, 4.126], [4.458, 0.523, 0.41], [4.745, 7.044, 9.767], [6.053, 9.215, 0.424], [4.738, 4.796, 3.657]], "Si": [[5.461, 5.693, 10.331], [9.801, 8.907, 0.043], [1.292, 8.195, 4.979], [3.279, 1.641, 0.349], [5.584, 5.42, 2.47], [2.356, 10.682, 9.212], [8.334, 10.425, 6.074]]}}, "run_times": ["melt and quench on the learned potential PET-MAD-S 1.6 (with VASP's single points, to correct its pressure), 6 runs (98 to 103 atoms): 6,264 to 8,141 s each on 4 vCPUs (AMD EPYC).", "r²SCAN+rVV10 relaxation in VASP, 6 runs (98 to 103 atoms): 363 to 710 s each on 16 vCPUs (AMD EPYC).", "r²SCAN response to a field in VASP, 4 runs (100 to 103 atoms): 1,118 to 2,053 s each on 16 vCPUs (AMD EPYC).", "r²SCAN+rVV10 force constants in VASP, 4 runs (100 to 103 atoms): 500 to 836 s each on 16 vCPUs (AMD EPYC).", "r²SCAN+rVV10 elastic constants in VASP, 6 runs (98 to 103 atoms): 1,009 to 1,761 s each on 16 vCPUs (AMD EPYC).", "HSE06 levels in VASP, 4 runs (100 to 103 atoms): 172 to 270 s each on 16 vCPUs (AMD EPYC).", "r²SCAN optical spectrum in VASP, 4 runs (100 to 103 atoms): 547 to 976 s each on 16 vCPUs (AMD EPYC)."]}